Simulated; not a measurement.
{"formula": "Ba3ZnAl4", "space_group": "Pmmn", "property": "relaxed structure and formation energy", "method": {"name": "r²SCAN", "program": "dft", "known_error": "On alloys and other crystals with few anions or none in our tests, it missed measured formation enthalpies by 0.05 eV per atom and volumes by 1.5% on average. Its competing phases and elements may have used one too. Put on one zero, their energies agreed within 0.13 meV per atom in nine of ten, but about one magnetic run in fifty ended in another state."}, "notes": ["A learned potential took the relaxation's first steps, and DFT finished it. No distortion of lower symmetry was looked for, except any that an order of spins or orbitals brings, so the crystal may be unstable against one.", "The hull is built from a list of measured and predicted phases of these elements, in the same method. Most of those were relaxed by a learned potential and then loosely by DFT, which in a few left the potential's cell as it was.", "The states at the Fermi level are averaged over about 0.1 eV.", "A label such as Ba1 counts that element's sites, in the structure's order.", "The formation energy is relative to bcc Ba, hcp Zn and fcc Al.", "Our list of phases has no other structure of this formula, so none was compared."], "structure": {"origin_choice": 2, "cell": {"a": 6.22, "b": 12.941, "c": 6.259}, "sites": [["Ba", "2a", 0.25, 0.25, 0.0268], ["Ba", "4e", 0.25, 0.5034, 0.6904], ["Zn", "2b", 0.25, 0.75, 0.8213], ["Al", "4e", 0.25, 0.6439, 0.1898], ["Al", "4f", 0.5094, 0.25, 0.5237]], "relaxed_in": "r²SCAN", "before_relaxation": {"source": "a calculated one from the Alexandria database", "space_group": "Pmmn", "origin_choice": 2, "cell": {"a": 6.174, "b": 12.971, "c": 6.313}, "sites": [["Ba", "2a", 0.25, 0.25, 0.0314], ["Ba", "4e", 0.25, 0.5031, 0.6932], ["Zn", "2b", 0.25, 0.75, 0.816], ["Al", "4e", 0.25, 0.643, 0.1894], ["Al", "4f", 0.5002, 0.25, 0.5281]]}}, "values": {"formation_energy_eV_per_atom": -0.275, "energy_above_hull_meV_per_atom": 18, "cohesive_energy_eV_per_atom": 3.02, "band_gap_eV": 0.0, "states_at_fermi_level_per_eV_per_atom": 0.43, "unenhanced_sommerfeld_coefficient_mJ_per_K2_per_mol_of_atoms": 1.0, "density_g_per_cm3": 3.86, "volume_Å3_per_atom": 31.49, "magnetic_order": "none", "dimensions_of_bonding": 3, "is_polar": false, "nearest_neighbours_Å": {"Zn–Al": 2.63, "Ba–Zn": 3.25}, "neighbours": {"Ba1": "2 Zn at 3.25 Å, 8 Al (2 at 3.50, 2 at 3.54 and 4 at 3.66 Å) and 2 Ba at 3.90 Å", "Ba2": "1 Zn at 3.29 Å, 8 Al at 3.62 to 3.80 Å and 3 Ba (1 at 3.90 and 2 at 3.92 Å)", "Zn": "4 Al (2 at 2.63 and 2 at 2.68 Å) and 4 Ba (2 at 3.25 and 2 at 3.29 Å)", "Al1": "1 Zn at 2.68 Å, 3 Al (2 at 2.71 and 1 at 2.75 Å) and 6 Ba (2 at 3.62, 2 at 3.66 and 2 at 3.72 Å)", "Al2": "1 Zn at 2.63 Å, 4 Al (2 at 2.71, 1 at 2.99 and 1 at 3.23 Å) and 6 Ba at 3.50 to 3.80 Å"}, "lowest_mixture_of_other_formulas": [{"formula": "Ba7Al10", "space_group": "R-3m", "share_of_atoms": 0.708, "formation_energy_eV_per_atom": -0.299, "structure_is_from": "the Materials Project"}, {"formula": "Ba2Zn9Al", "space_group": "C2", "share_of_atoms": 0.167, "formation_energy_eV_per_atom": -0.272, "structure_is_from": "our own calculations"}, {"formula": "Ba4Al5", "space_group": "P6_3/mmc", "share_of_atoms": 0.125, "formation_energy_eV_per_atom": -0.292, "structure_is_from": "the Materials Project"}], "energy_above_that_mixture_meV_per_atom": 18}, "notes_on_the_results": {"notes": ["The relaxed crystal is itself among the listed phases, one from Alexandria.", "No moments survive from a start with parallel spins."]}, "run_times": {"relaxation_and_ground_state": ["The learned potential PET-MAD, first guess at the structure, which DFT may not use (16 atoms): 11 s on 4 vCPUs (Intel Xeon).", "r²SCAN single point, 2 runs (16 atoms): 21 s (64 k-points, light settings) and 25 s (18 k-points, spin-polarised) on 4 vCPUs (AMD EPYC).", "r²SCAN single point, 2 runs (16 atoms): 11 s (180 k-points) and 13 s (64 k-points, spin-polarised, light settings) on 16 vCPUs (AMD EPYC).", "r²SCAN relaxation, 2 runs (16 atoms): 13 s (72 k-points, 4 steps) and 23 s (180 k-points, 5 steps) on 16 vCPUs (AMD EPYC).", "r²SCAN single point with band energies (16 atoms, 100 k-points, bands at 110 k-points): 18 s on 16 vCPUs (AMD EPYC).", "Together these used 25 vCPU-minutes."]}}